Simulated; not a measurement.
{"formula": "Cu9Ag", "space_group": "Pmmm", "property": "Bader charges", "method": {"name": "r²SCAN, with Bader's analysis of the density", "program": "our DFT code", "known_error": "In our tests on over 100 crystals, our DFT code's and VASP's mean charges of an element differed by 0.01 e in the median, and by about 0.3 e at most, in perchlorates, where our DFT code's match a calculation with all the electrons."}, "notes": ["A Bader charge is not an oxidation state: in a salt it's usually smaller, and in an alloy it also counts how the atoms share the space.", "Our own script averages the atoms' charges, and gives any maximum of the density on a bond between two like atoms of a non-metal or metalloid to those atoms.", "Electrons between the atoms, as in an electride, count as an atom's unless the density has a maximum there."], "structure": {"cell": {"a": 2.611, "b": 3.498, "c": 13.209}, "sites": [["Cu", "1a", 0, 0, 0], ["Cu", "2q", 0, 0, 0.1916], ["Cu", "2q", 0, 0, 0.3819], ["Cu", "2t", 0.5, 0.5, 0.0959], ["Cu", "2t", 0.5, 0.5, 0.2883], ["Ag", "1h", 0.5, 0.5, 0.5]], "relaxed_in": "r²SCAN", "starting_structure": "a calculated one from the Open Quantum Materials Database"}, "values": {"mean_charges_e": {"Cu": 0.01, "Ag": -0.12}, "mean_basin_volumes_Å3": {"Cu": 11.7, "Ag": 15.8}}, "ground_state": {"method": "r²SCAN", "program": "our DFT code", "energy_above_hull_meV_per_atom": 42, "magnetic_order": "none"}, "run_times": {"this_property": ["Our DFT code, r²SCAN single point with Bader charges (10 atoms, 720 k-points): 31 s on 4 vCPUs (AMD EPYC)."]}}